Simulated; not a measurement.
{"formula": "Ca2MgAsP", "space_group": "Cmc2_1", "property": "Seebeck coefficient against doping and temperature", "of": {"carriers": "electrons"}, "method": {"name": "Boltzmann equation at a constant relaxation time, on r²SCAN's bands with spin–orbit coupling", "program": "The DFT code and BoltzTraP2 26.3.1", "known_error": "In our only tests with gaps over 1 eV in r²SCAN, on three oxides and TiCoSb, whose gaps reach 2.2 eV, it fell short of all 14 measured coefficients, typically by a third."}, "notes": ["BoltzTraP2 interpolated the bands from 202 k-points that symmetry leaves distinct, and misses further points near the edges by about 2 meV.", "Each mass is that of one parabolic band with as many electrons and the same conductivity or Seebeck coefficient.", "The values without an axis are for grains of all orientations side by side.", "While one sign of carrier conducts, the coefficient depends on how the relaxation time changes with energy, and not on its length. The second set of values has scattering in proportion to the density of states, which in doped crystals missed measurements by more, nearly always falling short, and sometimes had the wrong sign.", "Doping only moves the Fermi level in the static crystal's bands, which is crude at 10²¹ per cm³. Phonon drag and polarons are left out, and whether the crystal can be so doped or so heated isn't calculated.", "The remaining notes are on the crystal's structure and ground state.", "The gap in r²SCAN is typically 20 to 30% too narrow, by our tests."], "caution": "Some of these results are doubtful; see the notes after them.", "structure": {"cell": {"a": 4.219, "b": 15.943, "c": 7.286}, "sites": [["Ca", "4a", 0, 0.0388, 0], ["Ca", "4a", 0, 0.2051, 0.35], ["Mg", "4a", 0, 0.4016, 0.1576], ["As", "4a", 0, 0.4375, 0.7951], ["P", "4a", 0, 0.1755, 0.7465]], "relaxed_in": "r²SCAN", "starting_structure": "a calculated one from the Open Quantum Materials Database"}, "values": {"net_doping_per_cm3": [1e+18, 1e+19, 1e+20, 1e+21], "seebeck_coefficient_microvolt_per_K": {"300 K": [-420, -228, -77, -40], "600 K": [-516, -320, -148, -71], "900 K": [-588, -392, -211, -99]}, "seebeck_coefficient_with_scattering_by_density_of_states_microvolt_per_K": {"300 K": [-368, -182, -45, 0], "600 K": [-456, -260, -85, 13], "900 K": [-508, -311, -124, 4]}, "seebeck_coefficient_by_axis_microvolt_per_K": {"a": {"300 K": [-420, -228, -77, -37], "600 K": [-515, -319, -145, -67], "900 K": [-584, -388, -206, -93]}, "b": {"300 K": [-421, -229, -78, -15], "600 K": [-514, -318, -141, -29], "900 K": [-572, -376, -190, -53]}, "c": {"300 K": [-422, -230, -79, -61], "600 K": [-527, -332, -167, -102], "900 K": [-621, -425, -250, -134]}}, "conductivity_over_relaxation_time_1e18_per_ohm_m_s": {"300 K": [0.07, 0.69, 6.4, 38], "600 K": [0.064, 0.63, 5.8, 36], "900 K": [0.055, 0.55, 5.1, 33]}, "conductivity_over_relaxation_time_by_axis_1e18_per_ohm_m_s": {"a": {"300 K": [0.16, 1.6, 14, 77], "600 K": [0.14, 1.4, 13, 74], "900 K": [0.12, 1.2, 11, 69]}, "b": {"300 K": [0.026, 0.26, 2.4, 11], "600 K": [0.024, 0.23, 2.2, 9.7], "900 K": [0.02, 0.19, 1.8, 8.5]}, "c": {"300 K": [0.027, 0.26, 2.5, 24], "600 K": [0.025, 0.25, 2.4, 23], "900 K": [0.024, 0.24, 2.3, 22]}}, "undoped_seebeck_coefficient_microvolt_per_K": {"900 K": -456}, "undoped_seebeck_coefficient_with_scattering_by_density_of_states_microvolt_per_K": {"900 K": -827}, "undoped_seebeck_coefficient_by_axis_microvolt_per_K": {"a": {"900 K": -624}, "b": {"900 K": -27}, "c": {"900 K": -205}}, "undoped_conductivity_over_relaxation_time_1e18_per_ohm_m_s": {"900 K": 0.00025}, "undoped_conductivity_over_relaxation_time_by_axis_1e18_per_ohm_m_s": {"a": {"900 K": 0.00049}, "b": {"900 K": 0.00012}, "c": {"900 K": 0.00013}}, "undoped_carriers_of_each_sign_per_cm3": {"900 K": 3200000000000000.0}, "fermi_level_above_the_conduction_band_bottom_eV": {"300 K": [-0.06, 0.01, 0.13, 0.38], "600 K": [-0.18, -0.06, 0.1, 0.37], "900 K": [-0.33, -0.15, 0.05, 0.34]}, "conductivity_mass_in_electron_masses": {"300 K": [0.4, 0.41, 0.44, 0.75], "600 K": [0.44, 0.44, 0.48, 0.79], "900 K": [0.51, 0.52, 0.56, 0.85]}, "seebeck_mass_in_electron_masses": {"300 K": [0.57, 0.57, 0.58, 1.3], "600 K": [0.6, 0.6, 0.64, 1.2], "900 K": [0.69, 0.7, 0.76, 1.2]}, "highest_power_factor_over_relaxation_time_1e10_W_per_m_K2_s": {"300 K": 6.2, "600 K": 18, "900 K": 32}, "doping_at_that_power_factor_per_cm3": {"300 K": 8e+20, "600 K": 9e+20, "900 K": 8e+20}, "seebeck_coefficient_at_that_power_factor_microvolt_per_K": {"300 K": -43, "600 K": -75, "900 K": -106}, "with_a_coefficient_of_at_least_100_microvolt_per_K": {"highest_power_factor_over_relaxation_time_1e10_W_per_m_K2_s": {"300 K": 4.4, "600 K": 15}, "doping_at_that_power_factor_per_cm3": {"300 K": 3e+19, "600 K": 3e+20}, "seebeck_coefficient_at_that_power_factor_microvolt_per_K": {"300 K": -138, "600 K": -100}}, "gap_of_these_bands_eV": 1.65}, "ground_state": {"method": "r²SCAN", "program": "dft", "energy_above_hull_meV_per_atom": 0, "magnetic_order": "none"}, "notes_on_the_results": {"notes": ["The bands have a gap of 1.65 eV, against a gap of 1.70 eV without spin–orbit coupling.", "Within 0.3 eV of their bottom, the conduction bands have minima at the zone-boundary point k = (0, 1, 0) (one valley) and at a point near k = (0.46, 1, 0) (2 valleys, 0.29 eV higher). Here k is in the reciprocal axes of the conventional cell. Valleys with a barrier of under 15 meV between them count as one.", "The undoped values hang on the gap, and the coefficient above all on the assumption that electrons and holes have the same relaxation time. At 900 K they hold only for a perfect crystal, since a real one's defects can outnumber so few carriers. At 900 K the coefficient can be tens of μV/K off, since the sums count no state over 18 kT from the Fermi level. At 300 and 600 K the gap is too wide for the sums to give them.", "The highest power factor is sought among the dopings of 10¹⁷ to 10²¹ per cm³ that give the coefficient the carriers' own sign, and leave the Fermi level within 0.5 eV of the gap. At 300 and 600 K its coefficient is under 100 μV/K in size, so the carriers' own conduction of heat would leave a poor thermoelectric."]}, "run_times": {"this_property": ["r²SCAN+SOC single point with band energies, 3 runs (10 atoms, 48 k-points): from 22 s (bands at 40 k-points) to 37 s (bands at 98 k-points) on 16 vCPUs (AMD EPYC), summing to 93 s.", "BoltzTraP2, band interpolation and Boltzmann transport (10 atoms, 24 bands, 202 irreducible k-points): 8 s on 4 vCPUs (AMD EPYC).", "BoltzTraP2, band interpolation and search for valleys (10 atoms, 24 bands, 202 irreducible k-points): 4 s on 4 vCPUs (AMD EPYC).", "Together these used 26 vCPU-minutes."]}}